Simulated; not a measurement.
{"formula": "RbCuO", "space_group": "I4/mmm", "property": "band gap", "method": {"name": "HSE06, without phonons or spin–orbit coupling, but for the values that name the coupling", "program": "dft", "known_error": "In our tests on 80 compounds of Cu or Ag, HSE06 missed the measured gap by 0.35 eV on average, and was usually too narrow."}, "notes": ["Coordinates of k are in the reciprocal axes of the conventional cell."], "values": {"band_gap_eV": 2.75, "gap_type": "direct", "valence_top_at": "Γ", "conduction_bottom_at": "Γ", "least_direct_gap_eV": 2.75, "band_gap_with_spin_orbit_eV": 2.75}, "structure": {"cell": {"a": 9.477, "c": 5.822}, "sites": [["Rb", "8i", 0.3047, 0, 0], ["Cu", "8h", 0.3645, 0.3645, 0], ["O", "8j", 0.2286, 0.5, 0]], "relaxed_in": "r²SCAN", "starting_structure": "a measured one from the Crystallography Open Database"}, "ground_state": {"method": "r²SCAN", "program": "dft", "energy_above_hull_meV_per_atom": 0, "band_gap_eV": 1.49, "magnetic_order": "none"}, "notes_on_the_results": {"notes": ["The valence bands are as high at the zone-boundary point k = (1, 0, 0), to within 0.01 eV.", "Spin–orbit coupling doesn't change the gap in r²SCAN on this structure, and so is taken not to change HSE06's."]}, "run_times": {"this_property": ["HSE06 single point with band energies (12 atoms, 81 k-points, bands at 4 k-points): 31 s on 16 vCPUs (AMD EPYC).", "r²SCAN+SOC single point with band energies (12 atoms, 32 k-points, with a search for the band edges over many further k-points): 10 s on 16 vCPUs (AMD EPYC).", "Together these used 11 vCPU-minutes.", "Of these, the runs added for a study of the band edges with spin–orbit coupling (methods run: r²SCAN+SOC) used 2.7 vCPU-minutes.", "A calculation may also rest on runs that weren't added for it."]}}